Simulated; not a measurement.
{"formula": "Sr2CuHfSe5", "space_group": "Cmc2_1", "property": "relaxed structure and formation energy", "method": {"name": "r²SCAN+rVV10", "program": "dft"}, "notes": ["A learned potential took the relaxation's first steps, and DFT finished it. No distortion of lower symmetry was looked for, except any that an order of spins or orbitals brings, so the crystal may be unstable against one.", "The values with spin–orbit coupling rest on a further run, with no atom moved. All the others leave it out.", "The hull is built from a list of measured and predicted phases of these elements, in the same method. Most of those were relaxed by a learned potential and then loosely by DFT, which in a few left the potential's cell as it was.", "In our tests the cohesive energies of 22 transition metals missed by 0.4 eV per atom on average, and a compound carries its elements' errors in proportion.", "The states at the Fermi level are averaged over about 0.1 eV.", "A label such as Sr1 counts that element's sites, in the structure's order.", "Our list of phases has no other structure of this formula, so none was compared."], "values": {"formation_energy_eV_per_atom": -1.581, "energy_above_hull_meV_per_atom": 37, "cohesive_energy_eV_per_atom": 4.72, "band_gap_eV": 0.0, "states_at_fermi_level_per_eV_per_atom": 0.37, "unenhanced_sommerfeld_coefficient_mJ_per_K2_per_mol_of_atoms": 0.87, "density_g_per_cm3": 6.09, "volume_Å3_per_atom": 24.59, "magnetic_order": "none", "formation_energy_with_spin_orbit_eV_per_atom": -1.58, "band_gap_with_spin_orbit_eV": 0.0, "states_at_fermi_level_with_spin_orbit_per_eV_per_atom": 0.36, "dimensions_of_bonding": 3, "is_polar": true, "nearest_neighbours_Å": {"Cu–Se": 2.36, "Hf–Se": 2.65, "Sr–Se": 3.03}, "neighbours": {"Sr1": "8 Se at 3.05 to 3.52 Å", "Sr2": "9 Se (7 at 3.03 to 3.30 and 2 at 3.92 Å)", "Cu": "4 Se (1 at 2.36, 2 at 2.37 and 1 at 2.49 Å) and 2 Hf at 3.26 Å [CuSe₄ tetrahedron, angles 101 to 113°]", "Hf": "6 Se at 2.65 to 2.72 Å and 2 Cu at 3.26 Å [HfSe₆ octahedron, angles 86 to 95°]", "Se1": "2 Cu at 2.37 Å (113° apart), 1 Hf at 2.70 Å and 3 Sr (1 at 3.52 and 2 at 3.92 Å)", "Se2": "2 Hf at 2.69 Å (95° apart) and 3 Sr (2 at 3.21 and 1 at 3.22 Å)", "Se3": "1 Cu at 2.49 Å, 2 Hf at 2.72 Å and 3 Sr (1 at 3.30 and 2 at 3.31 Å)", "Se4": "1 Hf at 2.65 Å and 4 Sr (2 at 3.06 and 2 at 3.08 Å)", "Se5": "1 Cu at 2.36 Å and 4 Sr (2 at 3.03 and 2 at 3.05 Å)"}, "shortest_distances_of_other_pairs_Å": {"Sr–Cu": 3.74, "Sr–Sr": 3.97, "Cu–Cu": 3.97, "Hf–Hf": 3.97}, "lowest_mixture_of_other_formulas": [{"formula": "SrSe", "space_group": "Fm-3m", "share_of_atoms": 0.444, "formation_energy_eV_per_atom": -2.388, "structure_is_from": "the Materials Project"}, {"formula": "HfSe2", "space_group": "P-3m1", "share_of_atoms": 0.333, "formation_energy_eV_per_atom": -1.545, "structure_is_from": "the Materials Project"}, {"formula": "CuSe", "space_group": "P-3m1", "share_of_atoms": 0.222, "formation_energy_eV_per_atom": -0.189, "structure_is_from": "our own calculations"}], "energy_above_that_mixture_meV_per_atom": 37}, "structure": {"cell": {"a": 3.967, "b": 17.894, "c": 12.468}, "sites": [["Sr", "4a", 0, 0.1182, 0], ["Sr", "4a", 0, 0.1206, 0.3613], ["Cu", "4a", 0, 0.4353, 0.2577], ["Hf", "4a", 0, 0.1963, 0.6714], ["Se", "4a", 0, 0.0456, 0.6569], ["Se", "4a", 0, 0.297, 0.0259], ["Se", "4a", 0, 0.3031, 0.3205], ["Se", "4a", 0, 0.3445, 0.6791], ["Se", "4a", 0, 0.4997, 0.4226]], "relaxed_in": "r²SCAN+rVV10", "before_relaxation": {"source": "a calculated one from the Alexandria database", "space_group": "Cmc2_1", "cell": {"a": 3.995, "b": 18.212, "c": 12.595}, "sites": [["Sr", "4a", 0, 0.1185, 0], ["Sr", "4a", 0, 0.1197, 0.3622], ["Cu", "4a", 0, 0.4324, 0.2557], ["Hf", "4a", 0, 0.1961, 0.671], ["Se", "4a", 0, 0.0484, 0.6535], ["Se", "4a", 0, 0.2961, 0.0255], ["Se", "4a", 0, 0.3021, 0.3194], ["Se", "4a", 0, 0.3435, 0.6793], ["Se", "4a", 0, 0.4983, 0.4199]]}}, "notes_on_the_results": {"notes": ["Through its 8 Se, Sr1 shares faces with 4 Sr, edges with 2 Sr, 2 Cu and 3 Hf, and corners with 4 Sr, 2 Cu and 3 Hf. Through its 9 Se, Sr2 shares faces with 4 Sr and 1 Hf, edges with 2 Sr, 2 Cu and 2 Hf, and corners with 6 Sr, 3 Cu and 3 Hf. Through its 4 Se, Cu shares edges with 4 Sr and 2 Hf, and corners with 5 Sr and 2 Cu (Cu–Se–Cu 113°). Through its 6 Se, Hf shares a face with 1 Sr, edges with 5 Sr, 2 Cu and 2 Hf, and corners with 6 Sr.", "The formation energy is relative to fcc Sr (ferromagnetic in r²SCAN+rVV10, unlike the real metal; the moments lower that metal by about 8 meV per Sr atom), fcc Cu, hcp Hf and trigonal Se.", "No lower state came from starting with parallel or opposed spins."], "on_the_method": {"known_error": "On compounds with a large volume per atom in our tests, it missed measured formation enthalpies by 0.06 eV per atom and volumes by 1.7% on average. Its competing phases and elements may have used any of our builds. Put on one zero, their energies agreed within 0.13 meV per atom in nine of ten, but about one magnetic run in fifty ended in another state."}}, "run_times": {"relaxation_and_ground_state": ["The learned potential PET-MAD, first guess at the structure, which DFT may not use (18 atoms): 14 s on 4 vCPUs (AMD EPYC).", "r²SCAN+rVV10 single point (18 atoms, 24 k-points, spin-polarised): 50 s on 4 vCPUs (AMD EPYC).", "r²SCAN+rVV10 single point, 10 runs: from 12 s (18 atoms, 80 k-points, light settings) to 63 s (36 atoms, 40 k-points, spin-polarised, light settings) on 16 vCPUs (AMD EPYC), summing to 6.2 min.", "r²SCAN+rVV10 relaxation (18 atoms, 120 k-points, 6 steps): 41 s on 16 vCPUs (AMD EPYC).", "r²SCAN+rVV10 single point with band energies (18 atoms, 120 k-points, bands at 118 k-points): 56 s on 16 vCPUs (AMD EPYC).", "r²SCAN+rVV10 single point with density of states (18 atoms, 81 k-points, 648-point k-mesh for the density of states): 47 s on 16 vCPUs (AMD EPYC).", "r²SCAN+rVV10+SOC single point with density of states (18 atoms, 81 k-points, 648-point k-mesh for the density of states): 2.9 min on 16 vCPUs (AMD EPYC).", "Together these used 3.2 vCPU-hours."]}}